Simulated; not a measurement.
{"formula": "SnO2", "crystal": "SnO2", "space_group": "P4_2/mnm", "property": "how much a point defect lowers the lattice thermal conductivity", "of": {"defect": "Au on Sn's site", "site": "2a (0, 0, 0)", "charge": 1, "unpaired_electrons": 0, "guest's_distance_from_that_site_in_r²SCAN_Å": 0.0, "masses_amu": {"Au": 197.0, "Sn": 118.7}, "1e20_per_cm3_as_percent_of_the_atoms": 0.12}, "series": ["Defects on Sn's site in SnO2, at a charge of +1, as scatterers of heat", "Au on Sn's site in SnO2, at each charge, as a scatterer of heat", "Au on Sn's site in different crystals, at a charge of +1, as a scatterer of heat"], "method": {"programs": "VASP 6.6.1 for the forces, phono3py 4.13 for three-phonon scattering and the Boltzmann equation, FourPhonon 1.3 for four-phonon scattering, and our own scripts for the sum over the three lowest branches, isotope scattering (by Tamura's formula), relaxations, force constants and T-matrix", "steps": ["The defect's spin and starting structure were taken from a separate search of ours in VASP, among several structures.", "It was relaxed in r²SCAN in supercells of 72 and 192 sites, and from r²SCAN's structure in HSE06 and in PBEsol in 72, each at that method's own lattice constants, in a uniform background charge. Its distances and stretching constants are given for the large supercell in r²SCAN, and for the small one in the other two.", "In each of those, force constants were calculated for the guest and its first neighbours, and for any far-moved or spin-bearing atoms and their neighbours, by moves of ±0.02 Å, with symmetry used for equivalent atoms. In r²SCAN's small supercell that was done for the nearest 9 atoms, out to about the second neighbours, and every method takes the outer ones' part from there. HSE06 and PBEsol take the change from the small supercell to the large one from r²SCAN. Further out, to about 9 Å, the change in the force constants comes from the defect's strain and the pure crystal's third-order constants.", "Each phonon's rate of scattering is the T-matrix's, which holds to all orders for one defect in an endless crystal (after Mingo and others, 2010). It's averaged over the defect's orientations, multiplied by the concentration, and added to the phonon's other rates. A rate that is given for a frequency is a weighted mean over the phonons within about 12% of it, each scaled to it as the fourth power (or within about 20% and as the square, for the pure crystal's). So near a sharp resonance it can be far from the rate at that very frequency. Mass and bonds interfere, so their separate parts don't add up to the whole. A resonance here is a frequency at which one scattering channel's phase shift rises through an odd multiple of π/2, where that channel scatters as strongly as it can. It may be sharp or very broad, and is counted only if the shift goes on by at least 0.1π before it falls back. The shifts are found with the crystal's spectrum smoothed over about 0.2% of its highest frequency, so a resonance that needs a sharper feature of that spectrum, such as a flat band's edge, isn't counted. In 200 tests on coarser grids of frequencies and wavevectors, 96% gave the same result within 3%. In the others the lowest resonance moved by up to 60%, or was found on only one grid.", "The pure crystal was relaxed in each method, at 0 K and with no thermal expansion. HSE06's was relaxed in r²SCAN with the hybrid's change in the forces and stress added, as found in a supercell of 72 atoms.", "Its harmonic force constants come from moving each atom by ±0.02 Å, in r²SCAN in a supercell of 192 atoms. HSE06's and PBEsol's are those, plus the method's own difference from r²SCAN in 72 atoms. Each supercell has one k-point, away from Γ, and a cutoff of 420 eV. The dipoles' long-range part has VASP's Born charges in PBEsol, and the electronic permittivity in r²SCAN from our DFT code. It's multiplied by 1.06 in HSE06 and 0.89 in PBEsol, as fitted to their distant force constants.", "Its third- and fourth-order constants were fitted to the forces in small, randomly shaken supercells, in r²SCAN and in PBEsol. HSE06 has no fit of its own. It takes r²SCAN's, with the third order multiplied by 1.00, the ratio of the two methods' cubic forces in one shaken supercell.", "The conductivity is the lattice's alone, with three-phonon, four-phonon and natural isotope scattering, and is a mean over directions unless one is named. Relaxation times were summed over a mesh of 7,225 wavevectors, except in the three lowest branches, which our own script summed over 6,000 distinct ones that crowd towards Γ. There the three- and four-phonon rates are interpolated, with the three-phonon ones near Γ calculated on meshes two and four times as fine. For longer waves than were calculated, both are taken to fall as the square of the frequency. What the full solution of the Boltzmann equation adds to the relaxation times' result was taken from a mesh of 1,053 wavevectors, and the tunnelling between branches was added."], "known_error": "This method missed our pass mark against measurements at 300 K. For 11 impurities that give few free carriers, r²SCAN's added thermal resistivity is typically off by a factor of 1.6, either way, where the mark was 1.5. The worst three are off by 2.5 to 3, and the conductivity itself typically by 22%. Of 21 pairs of their samples that differ clearly, 15 are in the right order. A twelfth impurity gave no result. No oxide is in that check. It's much worse for dopants that give free carriers. For five in Si, 3C-SiC and GaN, the measured added resistivity is typically four times r²SCAN's, and can be far more, probably because the carriers' own scattering is left out. So these values aren't those of a crystal with that many free carriers. The change in the force constants is cut off beyond the nearest atoms, in every method alike. Against r²SCAN's own forces for a frozen sound wave, on ten dopants, that put the bonds' part of the scattering off by about 10% in the middle of the acoustic band, and by a typical factor of 1.5 (2.7 at worst) at the lowest frequencies tested, either way. Against published calculations of 12 defects, r²SCAN's added resistivity is within 40% for nine. For three shallow dopants it's about two to four times smaller than theirs, which we haven't explained."}, "results": {"r²SCAN": {"mean_conductivity_at_300_K_without_free_carriers_W_per_m_K": {"pure": 47.4, "1e17 per cm³": 47.4, "1e18 per cm³": 47.3, "1e19 per cm³": 46.4, "1e20 per cm³": 39.9, "1e21 per cm³": 21.7}, "defects_per_cm3_that_lower_it_by": {"a tenth": 5.6e+19, "half": 7.9e+20}, "with_1e20_defects_per_cm3": {"fall_at_300_K_percent": 16, "added_thermal_resistivity_at_300_K_m_K_per_kW": 4.0, "conductivity_at_300_K_with_part_of_the_scattering_W_per_m_K": {"the change of mass alone": 40.9, "the change of the bonds alone": 41.6}, "other_conductivities_W_per_m_K": {"across c, at 300 K": {"pure": 41.5, "with_defects": 34.9}, "along c, at 300 K": {"pure": 59.2, "with_defects": 49.8}, "at 200 K": {"pure": 80.8, "with_defects": 61.7}, "at 400 K": {"pure": 33.2, "with_defects": 29.3}, "at 600 K": {"pure": 20.8, "with_defects": 19.2}, "with boundaries that limit free paths to 20 nm, at 300 K": {"pure": 12.1, "with_defects": 10.8}, "with boundaries that limit free paths to 100 nm, at 300 K": {"pure": 23.9, "with_defects": 20.0}, "with boundaries that limit free paths to 1000 nm, at 300 K": {"pure": 37.8, "with_defects": 31.1}}, "below_which_half_of_the_heat_is_carried_by_relaxation_times_at_300_K": {"frequency_THz": {"pure": 3.1}, "free_path_nm": {"pure": 80}}, "mean_scattering_rates_of_phonons_at_300_K_per_ns": {"1.5 THz": {"by_the_defects": 0.8, "by_their_mass_alone": 0.46, "by_their_bonds_alone": 0.49, "in_the_pure_crystal": 15}, "2 THz": {"by_the_defects": 2.6, "by_their_mass_alone": 2.2, "by_their_bonds_alone": 1.6, "in_the_pure_crystal": 26}, "3 THz": {"by_the_defects": 15, "by_their_mass_alone": 30, "by_their_bonds_alone": 15, "in_the_pure_crystal": 52}, "4 THz": {"by_the_defects": 45, "by_their_mass_alone": 23, "by_their_bonds_alone": 45, "in_the_pure_crystal": 90}, "6 THz": {"by_the_defects": 54, "by_their_mass_alone": 17, "by_their_bonds_alone": 48, "in_the_pure_crystal": 170}, "8 THz": {"by_the_defects": 60, "by_their_mass_alone": 14, "by_their_bonds_alone": 63, "in_the_pure_crystal": 230}}}, "lowest_resonance": {"frequency_THz": 4.1}, "the_guest's_neighbours": [{"to": "6 O", "distance_Å": 2.02, "stretching_constant_eV_per_Å2": 12.3}], "Sn's_neighbours_in_the_pure_crystal": [{"to": "6 O", "distance_Å": 2.07, "stretching_constant_eV_per_Å2": 7.8}], "principal_stiffnesses_against_moving_that_atom_alone_eV_per_Å2": {"Au": [37.6, 40.9, 52.1], "Sn in the pure crystal": [20.3, 25.1, 33.6]}}, "HSE06": {"mean_conductivity_at_300_K_without_free_carriers_W_per_m_K": {"pure": 47.9, "1e17 per cm³": 47.9, "1e18 per cm³": 47.8, "1e19 per cm³": 47.0, "1e20 per cm³": 40.9, "1e21 per cm³": 22.8}, "defects_per_cm3_that_lower_it_by": {"a tenth": 6.2e+19, "half": 8.7e+20}, "with_1e20_defects_per_cm3": {"fall_at_300_K_percent": 15, "added_thermal_resistivity_at_300_K_m_K_per_kW": 3.6, "conductivity_at_300_K_with_part_of_the_scattering_W_per_m_K": {"the change of mass alone": 41.3, "the change of the bonds alone": 42.3}, "other_conductivities_W_per_m_K": {"across c, at 300 K": {"pure": 41.7, "with_defects": 35.6}, "along c, at 300 K": {"pure": 60.4, "with_defects": 51.5}, "at 200 K": {"pure": 82.1, "with_defects": 63.9}, "at 400 K": {"pure": 33.6, "with_defects": 30.0}, "at 600 K": {"pure": 21.0, "with_defects": 19.6}, "with boundaries that limit free paths to 20 nm, at 300 K": {"pure": 12.4, "with_defects": 11.1}, "with boundaries that limit free paths to 100 nm, at 300 K": {"pure": 24.1, "with_defects": 20.6}, "with boundaries that limit free paths to 1000 nm, at 300 K": {"pure": 38.1, "with_defects": 31.9}}, "below_which_half_of_the_heat_is_carried_by_relaxation_times_at_300_K": {"frequency_THz": {"pure": 3.1}, "free_path_nm": {"pure": 83}}, "mean_scattering_rates_of_phonons_at_300_K_per_ns": {"1.5 THz": {"by_the_defects": 0.69, "by_their_mass_alone": 0.45, "by_their_bonds_alone": 0.42, "in_the_pure_crystal": 14}, "2 THz": {"by_the_defects": 2.2, "by_their_mass_alone": 2.1, "by_their_bonds_alone": 1.5, "in_the_pure_crystal": 25}, "3 THz": {"by_the_defects": 13, "by_their_mass_alone": 29, "by_their_bonds_alone": 14, "in_the_pure_crystal": 51}, "4 THz": {"by_the_defects": 40, "by_their_mass_alone": 24, "by_their_bonds_alone": 42, "in_the_pure_crystal": 90}, "6 THz": {"by_the_defects": 51, "by_their_mass_alone": 17, "by_their_bonds_alone": 47, "in_the_pure_crystal": 170}, "8 THz": {"by_the_defects": 73, "by_their_mass_alone": 13, "by_their_bonds_alone": 72, "in_the_pure_crystal": 220}}}, "lowest_resonance": {"frequency_THz": 4.2}, "the_guest's_neighbours": [{"to": "6 O", "distance_Å": 2.0, "stretching_constant_eV_per_Å2": 13.2}], "Sn's_neighbours_in_the_pure_crystal": [{"to": "6 O", "distance_Å": 2.06, "stretching_constant_eV_per_Å2": 7.6}], "principal_stiffnesses_against_moving_that_atom_alone_eV_per_Å2": {"Au": [41.8, 44.4, 56.6], "Sn in the pure crystal": [20.4, 24.5, 33.9]}}, "PBEsol": {"mean_conductivity_at_300_K_without_free_carriers_W_per_m_K": {"pure": 38.6, "1e17 per cm³": 38.6, "1e18 per cm³": 38.5, "1e19 per cm³": 37.8, "1e20 per cm³": 32.5, "1e21 per cm³": 17.8}, "defects_per_cm3_that_lower_it_by": {"a tenth": 5.6e+19, "half": 8e+20}, "with_1e20_defects_per_cm3": {"fall_at_300_K_percent": 16, "added_thermal_resistivity_at_300_K_m_K_per_kW": 4.9, "conductivity_at_300_K_with_part_of_the_scattering_W_per_m_K": {"the change of mass alone": 33.9, "the change of the bonds alone": 33.5}, "other_conductivities_W_per_m_K": {"across c, at 300 K": {"pure": 33.7, "with_defects": 28.4}, "along c, at 300 K": {"pure": 48.3, "with_defects": 40.7}, "at 200 K": {"pure": 65.4, "with_defects": 49.8}, "at 400 K": {"pure": 27.1, "with_defects": 23.9}, "at 600 K": {"pure": 16.9, "with_defects": 15.6}, "with boundaries that limit free paths to 20 nm, at 300 K": {"pure": 10.9, "with_defects": 9.67}, "with boundaries that limit free paths to 100 nm, at 300 K": {"pure": 20.7, "with_defects": 17.3}, "with boundaries that limit free paths to 1000 nm, at 300 K": {"pure": 31.4, "with_defects": 25.8}}, "below_which_half_of_the_heat_is_carried_by_relaxation_times_at_300_K": {"frequency_THz": {"pure": 3.0}, "free_path_nm": {"pure": 68}}, "mean_scattering_rates_of_phonons_at_300_K_per_ns": {"1.5 THz": {"by_the_defects": 1.1, "by_their_mass_alone": 0.58, "by_their_bonds_alone": 0.72, "in_the_pure_crystal": 19}, "2 THz": {"by_the_defects": 3.7, "by_their_mass_alone": 3.1, "by_their_bonds_alone": 2.5, "in_the_pure_crystal": 33}, "3 THz": {"by_the_defects": 28, "by_their_mass_alone": 30, "by_their_bonds_alone": 29, "in_the_pure_crystal": 65}, "4 THz": {"by_the_defects": 60, "by_their_mass_alone": 18, "by_their_bonds_alone": 59, "in_the_pure_crystal": 110}, "6 THz": {"by_the_defects": 66, "by_their_mass_alone": 11, "by_their_bonds_alone": 64, "in_the_pure_crystal": 170}, "8 THz": {"by_the_defects": 52, "by_their_mass_alone": 19, "by_their_bonds_alone": 59, "in_the_pure_crystal": 310}}}, "lowest_resonance": {"frequency_THz": 3.9}, "the_guest's_neighbours": [{"to": "6 O", "distance_Å": 2.01, "stretching_constant_eV_per_Å2": 12.1}], "Sn's_neighbours_in_the_pure_crystal": [{"to": "6 O", "distance_Å": 2.07, "stretching_constant_eV_per_Å2": 7.3}], "principal_stiffnesses_against_moving_that_atom_alone_eV_per_Å2": {"Au": [36.6, 39.3, 50.9], "Sn in the pure crystal": [18.6, 22.7, 31.2]}}}, "agreement": "At 300 K, 1e20 of these defects per cm³ lower the mean conductivity by 16% in r²SCAN, 15% in HSE06 and 16% in PBEsol. So the methods roughly agree on the added resistivity, whose largest value is 1.37 times the smallest. Beside that of the Sn that it replaces, the guest's mean stiffness is 65% higher in r²SCAN, 81% higher in HSE06 and 75% higher in PBEsol. In every method the changes of mass and of the bonds scatter about equally. The lowest resonance is at 4.1 THz in r²SCAN, 4.2 THz in HSE06 and 3.9 THz in PBEsol.", "structure": {"host": {"cell_in_Å": {"r²SCAN": {"a": 4.765, "c": 3.207}, "HSE06": {"a": 4.756, "c": 3.194}, "PBEsol": {"a": 4.772, "c": 3.216}}, "sites_in_r²SCAN": [["Sn", "2a", 0.0, 0.0, 0.0], ["O", "4f", 0.3058, 0.3058, 0.0]], "starting_structure": "a measured one from the Crystallography Open Database"}, "the_guest's_place_in_r²SCAN_as_fractions_of_the_cell": [0.0, 0.0, 0.0], "nearby_atoms_in_r²SCAN_in_Å_from_the_guest_with_x_along_a_and_y_in_the_plane_of_a_and_b": [["Au", 0.0, 0.0, 0.0], ["O", 1.42, 1.42, 0.0], ["O", -1.42, -1.42, 0.0], ["O", 0.9, -0.9, 1.57], ["O", -0.9, 0.9, 1.57], ["O", 0.9, -0.9, -1.57], ["O", -0.9, 0.9, -1.57], ["Sn", 0.0, 0.0, 3.23], ["Sn", 0.0, 0.0, -3.23]]}, "notes": {"on all the methods": ["These values are for this defect alone, spread at random, with no clusters or precipitates. The higher concentrations may be far more than the crystal can dissolve.", "A charged defect comes with free carriers or with other defects that balance its charge, and their own scattering is left out, as is any heat that carriers conduct. For a shallow dopant, the free carriers can scatter more than the dopant does.", "The charge's pull on the ions is included only within the supercell. In 16 tests in r²SCAN, carrying it on to 11 Å by Coulomb's law typically raised the added resistivity by about 10% (from −4 to +21%), so it's probably a little low here, unless other charges screen that pull. The rates at the lowest frequencies typically rose by half, and at most nearly threefold, while some others fell. In 56 more tests it moved the lowest resonance by over 10% in about a tenth, and at most by a factor of two.", "Spin–orbit coupling is left out.", "In r²SCAN, the added resistivity at 1e20 per cm³ changes by 1.8% without the finest mesh of wavevectors, by relaxation times, and by 15% if the second neighbours' own force constants come from the strain alone. So the change in the bonds reaches far, and some of it probably lies beyond the atoms that were moved.", "The pure crystal's own force constants and scattering rates were calculated once beforehand, in 563 core-hours, which the runs below leave out.", "VASP prints its BRMIX warning once in a charged cell's first, rough run, since that starts from neutral atoms' density. That one is harmless."]}, "run_times": ["r²SCAN relaxation in VASP (72 atoms): 495 s on 16 vCPUs (Intel Xeon).", "r²SCAN force constants in VASP (72 atoms): 1,373 s on 16 vCPUs (Intel Xeon).", "the change in the force constants, and the supercell's stability, 4 runs: 1 to 2 s each on 4 vCPUs (AMD EPYC, Intel Xeon).", "r²SCAN relaxation in VASP (192 atoms): 1,944 s on 32 vCPUs (AMD EPYC).", "r²SCAN force constants in VASP, 3 runs (192 atoms): 3,046 to 3,388 s each on 32 vCPUs (Intel Xeon).", "the T-matrix, and the Boltzmann equation in phono3py, 3 runs: 289 to 364 s each on 16 vCPUs (AMD EPYC).", "the scattering's phase shifts, for any resonances, 3 runs: 73 to 77 s each on 16 vCPUs (AMD EPYC).", "HSE06 relaxation in VASP (72 atoms): 899 s on 32 vCPUs (AMD EPYC).", "HSE06 force constants in VASP, 3 runs (72 atoms): 1,493 to 1,805 s each on 32 vCPUs (AMD EPYC, Intel Xeon).", "PBEsol relaxation in VASP (72 atoms): 189 s on 16 vCPUs (AMD EPYC).", "PBEsol force constants in VASP (72 atoms): 608 s on 16 vCPUs (AMD EPYC)."]}